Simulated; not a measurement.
{"formula": "YFe2Al2B", "space_group": "P4/mmm", "property": "optical response and colour of a metal", "method": {"name": "r²SCAN", "program": "dft", "known_error": "In our tests on 21 metals, its reflectance near 633 nm missed the measured one by 4 percentage points in the median, but by 19 to 28 in copper, TiN and AuAl₂, and in an earlier test by 38 in VN."}, "notes": ["The spectrum is that of independent particles, without local fields or spin–orbit coupling. The free electrons' damping isn't calculated, but taken as 0.1 eV. The transitions between bands are smeared by 0.1 eV, and their lifetimes, which would smooth peaks and dips, are left out.", "A reflectance is a flat surface's at normal incidence, and the colour is that of its mirror reflection in daylight. They and ε are means over polarisations. The film is free-standing and has that mean ε, and the sunlight is AM1.5G. The sphere is far smaller than the wavelength, and a value for a range is a mean over photon energy.", "These are the figures of the magnetic order that is given, and can change much with that order. The plasma energy and colour can be far off if the moments are false. Its magnetic order, with its orbitals, has less symmetry than the structure, and so adds to any difference between polarisations. Domains, or warmth, would average that part out.", "The lowest plasmon is taken as the first energy at which ε₁ rises through zero with an ε₂ under 2, or under 5 if that zero is sharp. The strongest peak of energy loss can lie far higher. Over 8 eV ε₁ often grazes zero, so the plasmon can be many eV wide, and another zero could have counted. Its energy hasn't been tested against measurement.", "The remaining notes are on the crystal's structure and ground state.", "r²SCAN puts the magnetic metals Cr, Fe and Co too low in energy beside many of their compounds, so one that has been made can seem unstable, most of all where that element is among its competing phases.", "r²SCAN can give a metal moments that are too large, or that the real one lacks, and can choose the wrong order."], "caution": "The crystal's structure or ground state is in some doubt; see the notes after the results.", "values": {"unscreened_plasma_energy_of_free_electrons_eV": 2.49, "polarisation_of_plasmon_and_onset": "none, as they are those of the mean ε", "lowest_plasmon_eV": 16.12, "interband_onset_eV": null, "reflectance_percent": {"450 nm": 40, "550 nm": 43, "633 nm": 44, "650 nm": 45}, "permittivity_at_633_nm": {"ε1": 1.7, "ε2": 13}, "interband_ε2": {"0.5 eV": 60, "0.75 eV": 47, "1 eV": 28, "1.25 eV": 21, "1.5 eV": 17, "2 eV": 13, "3 eV": 9.8, "5 eV": 9.4}, "colour_CIELAB": {"L*": 71, "a*": -1, "b*": 3, "C*": 4}, "sunlight_absorbed_by_an_opaque_piece_percent": 50, "daylight_through_a_10_nm_film_percent": 35, "width_of_hyperbolic_range_eV": null, "absorption_of_a_small_sphere_in_water_um2_per_um3": {"400 to 700 nm": 18, "700 to 1350 nm": 7.3}, "mean_interband_ε2_from_800_to_2500_nm": 33}, "structure": {"cell": {"a": 4.001, "c": 5.499}, "sites": [["Y", "1a", 0, 0, 0], ["Fe", "2e", 0, 0.5, 0.5], ["Al", "2h", 0.5, 0.5, 0.2397], ["B", "1b", 0, 0, 0.5]], "relaxed_in": "r²SCAN", "starting_structure": "a calculated one, made by putting other elements into a structure from the Materials Project or the Crystallography Open Database and relaxing it with the learned potential PET-OMat"}, "ground_state": {"method": "r²SCAN", "program": "dft", "energy_above_hull_meV_per_atom": 79, "magnetic_order": "antiferromagnetic"}, "notes_on_the_results": {"notes": ["The free electrons' plasma energy is 2.49 eV (2.5 across c and 2.4 along c). The mean ε₁ first rises through zero at 1.59 eV, but with an ε₂ of 16 that is too damped to count as a plasmon. The lowest zero that is sharp, or has little loss, is the plasmon at 16.12 eV.", "The mean ε₂ of the transitions between bands is already over 1 at 0.3 eV, the lowest energy that is looked at, so no onset is given. A clear window, in which it stays under 1 just above the plasmon, is looked for only where the plasmon lies under 5 eV.", "At 633 nm, depending on the polarisation, the reflectance runs from 41 to 48%, a contrast of 7 points.", "The absorption of a small sphere of it in water has no strong, clear peak between 0.5 and 5 eV, but rises to 46 μm² per μm³ by 5 eV. The sphere's plasmon needs ε₁ near −3.5 and a small ε₂.", "From 4.80 eV to 6.10 eV, ε₁ is negative for one polarisation and positive for another, and that is the widest of several such stretches. But to count as hyperbolic it has to be larger in size than ε₂ in both, and no such range is 0.05 eV wide. Within that stretch it comes nearest at 5.28 eV, where ε is 1.3 + 9.6i across c and −1.4 + 8.4i along c.", "The order of its spins splits polarisations that the structure makes alike, so its contrast between polarisations and any hyperbolic range may owe something to that order, and aren't given as values.", "The remaining notes are on the crystal's structure and ground state.", "In its magnetic order, a distortion strains the crystal by up to 1.0%, which is averaged out in the structure that is given."]}, "run_times": {"this_property": ["r²SCAN single point with independent-particle optics (12 atoms, 504 k-points, 252-point k-mesh for the optics, 139 bands, k·p interpolation between the k-points, spin-polarised): 56 s on 16 vCPUs (AMD EPYC)."]}}